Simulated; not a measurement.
{"formula": "CsPbScCl6", "space_group": "P312", "property": "refractive index and optical absorption", "method": {"name": "r²SCAN with spin–orbit coupling, by independent particles, with the shift that would give HSE06's gap without the coupling, and without excitons, local fields or phonons", "program": "dft", "known_error": "In our tests it missed 15 measured gaps of compounds of Tl, Pb or Bi by 0.4 eV on average, mostly too low, and eight refractive indices were 4% too high."}, "notes": ["Each transition is smeared by 0.1 eV, which limits how well an onset is placed.", "In our tests on five halides of Tl or Pb, HSE06's gap with the coupling was 0.4 to 1.0 eV narrower than the measured one.", "The remaining notes are on the crystal's structure and ground state.", "The gap of a halide in r²SCAN+rVV10 is typically 25 to 35% too narrow, by our tests.", "With spin–orbit coupling a gap in r²SCAN+rVV10 is usually too narrow, so it needn't be nearer the real one than the gap without."], "structure": {"cell": {"a": 7.099, "c": 7.287}, "sites": [["Cs", "1a", 0, 0, 0], ["Pb", "1d", "1/3", "2/3", 0.5], ["Sc", "1f", "2/3", "1/3", 0.5], ["Cl", "6l", 0.3917, 0.0399, 0.7018]], "relaxed_in": "r²SCAN+rVV10", "starting_structure": "a calculated one from the Alexandria database"}, "values": {"refractive_index_at_long_wavelengths": 1.74, "electronic_permittivity": 3.02, "refractive_index_at_589_nm": 1.78, "refractive_index_at_589_nm_by_polarisation": {"across c": 1.8, "along c": 1.73}, "birefringence_at_long_wavelengths": 0.056, "birefringence_at_589_nm": 0.067, "abbe_number": 24, "onset_of_direct_absorption_at_1_per_μm_eV": 4.79, "onset_above_band_gap_eV": 0.0, "onset_of_direct_absorption_at_10_per_μm_eV": 4.79, "direct_absorption_at_589_nm_per_μm": 0, "efficiency_of_an_ideal_solar_cell_0.5_μm_thick_by_direct_absorption_percent": 0.0}, "ground_state": {"method": "r²SCAN+rVV10", "program": "dft", "energy_above_hull_meV_per_atom": 65, "magnetic_order": "none"}, "notes_on_the_results": {"notes": ["Every transition is moved up by 0.98 eV, which without the coupling would make the least direct gap 5.01 eV, as in HSE06. The coupling narrows r²SCAN's least direct gap by 0.22 eV, to 3.81 eV, which the shift makes 4.79 eV. It narrows r²SCAN's band gap by 0.19 eV, and the same change turns the 4.98 eV in HSE06 into 4.79 eV.", "Up to 12 eV, the mean ε₂, smoothed by 0.1 eV, has peaks of 3.4 at 5.0 eV, 3.8 at 6.2 eV, 3.6 at 7.5 eV and 3.5 at 8.4 eV.", "Without the coupling, by the same functional and shift, absorption would reach 1 per μm at 5.01 eV, which is 0.03 eV above its band gap of 4.98 eV; the index at 589 nm would be 1.76; the Abbe number would be 27.1; a film's efficiency would be 0.0%.", "HSE06's own gap with the coupling is 4.53 eV, where this spectrum takes 4.79."]}, "run_times": {"this_property": ["r²SCAN single point, 2 runs (9 atoms): 13 s (4×4×4 k-mesh) and 19 s (150 k-points) on 4 vCPUs (Intel Xeon).", "r²SCAN single point with band energies, 3 runs (9 atoms, 4×4×4 k-mesh): from 18 s (bands at 15 k-points) to 27 s (bands at 35 k-points) on 4 vCPUs (Intel Xeon), summing to 66 s.", "HSE06 single point with band energies (9 atoms, 3×3×3 k-mesh, bands at 6 k-points): 23 s on 16 vCPUs (Intel Xeon).", "r²SCAN+SOC single point with band energies (9 atoms, 4×4×4 k-mesh, with a search for the band edges over many further k-points): 14 s on 16 vCPUs (Intel Xeon).", "r²SCAN+SOC single point with independent-particle optics (9 atoms, 4×4×4 k-mesh, 16×16×16 k-mesh for the optics, 196 bands): 13 min on 16 vCPUs (Intel Xeon).", "r²SCAN single point with independent-particle optics (9 atoms, 4×4×4 k-mesh, 16×16×16 k-mesh for the optics, 98 bands): 80 s on 16 vCPUs (Intel Xeon).", "r²SCAN single point with independent-particle optics (9 atoms, 4×4×4 k-mesh, 98 bands, k·p interpolation between the k-points): 62 s on 4 vCPUs (Intel Xeon).", "Together these used 4.1 vCPU-hours."]}}